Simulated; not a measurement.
{"formula": "PtS", "space_group": "P4_2/mmc", "property": "point defect", "of": {"defect": "interstitial H"}, "method": {"name": "r²SCAN supercell at one k-point, searched from several starting structures in PBEsol, corrected for its size, and set against HSE06's band edges", "program": "VASP 6.6.1, with our DFT code for the band edges and the permittivity, and pydefect 0.10.1 for the correction", "known_error": "Hydrogen's levels were 0.07 eV from measured ones on average in eight semiconductors; formation energies were 0.5 eV off for Schottky and Frenkel pairs, nearly all in halides, and a like calculation of neutral oxygen vacancies was 0.8 eV off."}, "notes": ["Charges from +1 to −1 were calculated, in a supercell of 48 atoms whose images lie 9.9 Å apart. There, at one k-point, VASP relaxed ten defect structures with PBEsol, and then, with r²SCAN, the best at each charge that the defect held. A relaxation stops, often at its first step in the second functional, once it is predicted to gain under 4 meV more in the first or 8 meV in the second, and that gain is counted. One that runs out of steps may have up to 50 meV left. The size correction (after Kumagai and Oba) uses a static permittivity of 12.3 to 16.5 by axis.", "This method can miss carriers that trap themselves on low-spin Co in its oxides, so it may miss one on Pt here, and a shallow level may in truth be deep.", "Only the nearest neighbours are listed, so longer bonds may be left out."], "caution": "The crystal's structure or ground state is in some doubt; see the notes after the results.", "structure": {"cell": {"a": 3.495, "c": 6.112}, "sites": [["Pt", "2c", 0, 0.5, 0], ["S", "2e", 0, 0, 0.25]], "relaxed_in": "r²SCAN", "starting_structure": "a measured one from the Crystallography Open Database"}, "values": {"host_band_gap_eV": 1.66, "stable_charges": [1, 0], "transition_levels": [{"charges": "+1/0", "above_valence_band_eV": 1.63, "below_conduction_band_eV": 0.02, "kind": "shallow donor"}], "formation_energy_with_fermi_level_at_valence_band_top_eV": {"+1": -0.26, "0": 1.38}, "formation_energy_with_fermi_level_in_mid_gap_eV": 0.57, "growth_for_these_energies": {"favours_the_defect": "most", "chemical_potentials_from_elements_at_0_K_eV": {"H": -0.71}, "in_equilibrium_with": ["H₂ gas at 1000 K and 1 bar"]}}, "ground_state": {"method": "r²SCAN", "program": "our DFT code", "energy_above_hull_meV_per_atom": 0, "magnetic_order": "none"}, "notes_on_the_results": {"notes": ["Aligned by the mean electrostatic potential, HSE06's valence-band top lies 0.54 eV below r²SCAN's, and its conduction-band bottom 0.42 eV above r²SCAN's, whose gap is 0.70 eV with the supercell's settings. These values leave out spin–orbit coupling, which narrows the ground state's gap by 0.09 eV. Unless it is said below, a deep level stays put while those edges move, so its depth changes by that edge's shift.", "The level (+1/0) is shallow: no deeper state of its electron was found by a search that began in PBEsol, and a hydrogen-like model with a calculated band mass of 0.32 free-electron masses binds it by roughly 0.024 eV.", "At a charge of +1, it has 2 Pt at 1.75 Å.", "H₂ is taken as no richer than at 1000 K and 1 bar, and all else is at 0 K. Steam and hydrogen's other gaseous compounds are counted only as solids at 0 K, so in a crystal that hydrogen reduces easily the true formation energy is higher. With the Fermi level less than 0.26 eV above the valence-band top its energy is below zero, so it would form until it had pushed the Fermi level back.", "The remaining notes are on the crystal's structure and ground state.", "Learned potentials relaxed some other structures of this formula and put them higher, and DFT didn't calculate them, so one may still be lower.", "At its size, the gap in r²SCAN is typically 20 to 40% too narrow, by our tests, and can be under half the real one."]}, "run_times": {"this_property": ["Our DFT code, r²SCAN single point (4 atoms, 128 k-points): 1 s on 4 vCPUs (AMD EPYC).", "Our DFT code, HSE06 single point with band energies (4 atoms, 216 k-points, bands at 2 k-points): 30 s on 16 vCPUs (AMD EPYC).", "Our DFT code, r²SCAN single point with band energies (4 atoms, 405 k-points, bands at 4 k-points): 3 s on 4 vCPUs (AMD EPYC).", "Our DFT code, r²SCAN DFPT Γ-point phonons, permittivity and Born charges with their ground state (4 atoms, 486 k-points, 800-point k-mesh for the field's response in a reduced basis): 63 s on 16 vCPUs (AMD EPYC).", "pydefect, finite-size charge corrections, 10 runs: 2 s each on 4 vCPUs (Intel Xeon), summing to 20 s.", "Its runs, timed or not, include those on the perfect crystal, and any on an element, but not those behind its hull of competing phases."]}}